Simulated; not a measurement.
{"property": "capture of carriers at a defect's level", "host": "4H-SiC", "formula": "SiC", "space_group": "P6_3mc", "defect": "Ga on a site of Si next to an interstitial O", "symbol": "Ga_Si–O_i", "level": "(-2/-3)", "lies_on": "the quasi-cubic site of Si", "method": "Every value is calculated by DFT, and not measured, in our plane-wave PAW DFT code. Each is under its method's name: the screened hybrid HSE06; DD-r²SCAN, which is r²SCAN with a share of 1/ε∞ = 0.151 of unscreened exact exchange; the middle-range hybrid HISS; or plain r²SCAN, whose gap is too narrow. The cell has 160 sites, on r²SCAN's lattice, with a shifted 2×2×2 k-mesh and smooth cutoffs centred on 510 eV (HSE06 and HISS) and 540 eV (DD-r²SCAN and r²SCAN). Each charge's start came from a search of many sites, shapes and spins in r²SCAN and HSE06, on an earlier build, or from further HSE06 relaxations that bettered it. HSE06 relaxed those starts. To find two states that a downhill path joins, one charge's structure is then given the other charge and relaxed. Each method relaxed both states at those spins, and followed each along the line through the minima, with closed shells kept unpolarised. Lower electronic states were searched for at both minima's structures, and not at the other points. The points take a looser SCF tolerance than the default, which moved a test's energy by under 0.2 meV. Where the carrier leaves its orbital on the defect, the difference of the two curves is extended as a straight line. Levels have Kumagai and Oba's correction (Phys. Rev. B 89, 195205), and count from that method's own band edges. The ions beyond the cell are added, as a second vibration that a point charge displaces, to the relaxation energies, Huang–Rhys factors, light, barriers and cross-sections. Cross-sections follow Alkauskas, Yan and Van de Walle (Phys. Rev. B 90, 075202), on each method's anharmonic curves. All take HSE06's electron–phonon coupling with the bands within 26 meV of the edge, uncorrected for the cell's charge, and a point charge's Sommerfeld factor at HSE06's harmonic mean mass. That analysis is by our own code. There is no spin–orbit coupling, dispersion term, vibrational entropy or narrowing of the gap by vibrations.", "lab_check": {"result": "This kind missed most of the marks that were set before it was compared with measurements. Only its levels passed. The figures are HSE06's, mostly for Si, Ge and GaN, and no gate oxide or silicon nitride was checked.", "levels": "Passed in HSE06 and DD-r²SCAN, and missed in the other two. 55 of 57 were found, and missed by 0.13 eV on average (10% of the gap), and by up to 0.67. DD-r²SCAN's missed by 0.13, HISS's by 0.18 and r²SCAN's by 0.28. Differences within a host missed by 0.14 eV, which is 90% of their mean size, though those over 0.2 eV had the right sign in 93% of pairs. The only three in oxides (Ga₂O₃ and ZnO) were all about 0.4 eV too shallow (34 to 71% of their depth). HSE06's gaps of GaN and AlN are 8% too narrow, and the other hybrids' 5 to 16% too wide. Oxides' gaps may be further off.", "relaxation_energies": "Missed. 20 were too large by 0.17 eV on average (53% of the measured mean), as an offset and not a factor, and the other hybrids' were larger still. In GaN about 0.07 eV of that comes from how the measured ones are defined. Changes within a host were good to 28%, and those over 0.1 eV had the right sign in 96% of pairs. Ten phonon energies were 37% too low, largely as they leave out the ions beyond the cell.", "light": "Missed. All 16 energies were too low, by 0.45 eV on average (17%; DD-r²SCAN's missed by 12% and HISS's by 11%) and by up to 1.3 in ZnO, though changes over 0.2 eV within a host all had the right sign. Ten widths in GaN were within 11% on average, but their order was unreliable.", "cross_sections": "Missed badly. 30 of 44 got a value. The 16 that release under three times their relaxation energy were off by a median factor of 10, and by up to 10⁵. The other 14 were off by a median factor of about 6,000, and by up to 10¹⁰ or more, nearly all too low, as were all 7 at attractive centres.", "barriers": "Missed. The cross-sections' own had a value for only 11, which missed by 0.02 eV on average, or as much as their size. Of the 16 classical barriers on the curves, 8 were under 0.1 eV, and the rest were 0.12 to 2.3 eV. So a high barrier or a small cross-section here doesn't show that the real capture is slow."}, "known_error": "A random sample, of 69 levels of 25 defects, was repeated in HSE06 in a cell about twice as large, at one k-point. In gaps over 2 eV the levels moved by 0.3% of the gap on average, the relaxation energies by 1.5% of their mean and the barriers by 5% of theirs. In narrower gaps those were 1.3%, 7% and 27%, the last mostly in a few cases. Cross-sections typically moved under twofold, but at worst by over 10⁵ (in Ge). By the later, fuller set of those repeats, about one in nine distances between the minima, and one in seven Huang–Rhys factors, moved by 10% or more. Searching 26 crossings in all coordinates changed their barriers by about 20% of their mean, and lowered 5 by over 0.1 eV. In a small cell, VASP's HSE06 repeated 172 sums of the two relaxation energies to 0.3% of their mean in the wider gaps, and to 0.5% in the narrower. In one more it ended in another electronic state, and was 55% higher. A barrier that rests on an extended curve is rough. Searching 61 defects again, with three times the random moves, found a lower state at 7 of their 183 stable charges (4%).", "definitions": "Q is the mass-weighted distance along the straight line from the higher charge's minimum (x = 0) to the lower's (x = 1). A charge's relaxation energy is its energy at the other's structure above its own minimum. Its phonon energy is from the cell's curvature along Q about that minimum, and its Huang–Rhys factor counts the phonons in its relaxation. A barrier on the curves is the least classical energy at which the two states meet, with the carrier at its band's edge. Tunnelling or a crossing off the line can make a real activation energy far lower, and a repulsive centre's field adds to it. Marcus's is (released − λ)²/4λ, for the mean relaxation energy λ, where the two are within twofold. A capture is inverted if it releases more than the final charge's relaxation energy. Light's energies are vertical ones, between the level and that band's edge. They're given where they lie in the gap and both charges keep the carrier on the defect, and don't show that it glows. A width is at half height, for a Gaussian. It takes one vibration along the line for all those in the cell, and so is narrower than they would give wherever soft and stiff ones both take part. A cross-section is for direct capture by many phonons alone, into one final structure, and is the coefficient over √(3kT/m), with the density-of-states mass. It leaves out capture through excited or hydrogen-like states, other vibrations, Auger capture and light, so a real one can be far larger. The carrier is taken to be in its band, though many oxides trap holes by themselves. A host's atom between the sites, with an empty site beside it, has sometimes just swung aside by about 1 Å, with its bonds whole. A small v is a vacancy.", "notes_with_values_in_HSE06_unless_they_name_another_method": ["Some of these results are doubtful; see the notes after them."], "band_gap_eV": {"HSE06": 3.14, "DD-r²SCAN": 3.5, "HISS": 3.68, "r²SCAN": 2.61}, "level_above_valence_band_eV": {"HSE06": 1.61, "DD-r²SCAN": 1.77, "HISS": 1.99, "r²SCAN": 1.31}, "distance_between_the_minima_u½Å": {"HSE06": 1.43, "DD-r²SCAN": 1.44, "HISS": 2.95, "r²SCAN": 1.32}, "longest_move_of_an_atom_Å": {"HSE06": 0.2, "DD-r²SCAN": 0.21, "HISS": 0.37, "r²SCAN": 0.18}, "part_of_each_relaxation_energy_from_ions_beyond_the_cell_eV": 0.09, "states": [{"charge": -2, "net_spin_μB": 1, "structure_in_HSE06": "One Ga lies on a 4-fold site of Si, with 4 C at 2.01 to 2.02 Å. One O lies between the sites, with 3 Si at 1.72 to 1.86 Å and 1 C at 2.06 Å. Those two atoms are 2.65 Å apart.", "relaxation_energy_eV": {"HSE06": 0.55, "DD-r²SCAN": 0.58, "HISS": 0.91, "r²SCAN": 0.39}, "phonon_energy_meV": {"HSE06": 52, "DD-r²SCAN": 53, "HISS": 33, "r²SCAN": 49}, "Huang_Rhys_factor": {"HSE06": 9.6, "DD-r²SCAN": 9.9, "HISS": 26.0, "r²SCAN": 6.7}}, {"charge": -3, "net_spin_μB": 0, "structure_in_HSE06": "One Ga lies on a 4-fold site of Si, with 4 C at 2.01 to 2.02 Å. One O lies between the sites, with 3 Si at 1.71 to 1.72 Å. Those two atoms are 2.68 Å apart.", "relaxation_energy_eV": {"HSE06": 1.0, "DD-r²SCAN": 1.04, "HISS": 1.94, "r²SCAN": 0.85}, "phonon_energy_meV": {"HSE06": 63, "DD-r²SCAN": 64, "HISS": 61, "r²SCAN": 62}, "Huang_Rhys_factor": {"HSE06": 15.0, "DD-r²SCAN": 16.0, "HISS": 31.0, "r²SCAN": 13.0}}], "electron_capture": {"reaction": "Ga_Si–O_i(-2) + e⁻ → Ga_Si–O_i(-3)", "centre": "repulsive", "energy_released_eV": {"HSE06": 1.53, "DD-r²SCAN": 1.74, "HISS": 1.7, "r²SCAN": 1.3}, "barrier_on_the_curves_eV": {"HSE06": 0.05, "HISS": 0.01, "r²SCAN": 0.04}, "Marcus's_barrier_eV": {"HSE06": 0.18, "DD-r²SCAN": 0.27}, "emitted_light_eV": {"HSE06": 0.52, "DD-r²SCAN": 0.7, "r²SCAN": 0.45}, "absorbed_light_that_frees_the_carrier_eV": {"HSE06": 2.08, "DD-r²SCAN": 2.31, "HISS": 2.61, "r²SCAN": 1.68}, "direct_multiphonon_cross_section_at_300_K_cm²": {"HSE06": 1.4e-19, "DD-r²SCAN": 5.8e-20, "r²SCAN": 1.6e-19}, "its_range_among_the_hybrids_in_decades": 0.4, "in_HSE06": {"coupling_eV_per_u½Å": 0.024, "coupling_taken_at": "Ga_Si–O_i(-3)", "Sommerfeld_factor_at_300_K": 0.00034, "coefficient_at_300_K_cm³_per_s": 2.8e-12, "cross_section_cm²": {"150 K": 1e-20, "450 K": 5.2e-19}, "its_activation_energy_near_300_K_eV": 0.09}}, "hole_capture": {"reaction": "Ga_Si–O_i(-3) + h⁺ → Ga_Si–O_i(-2)", "centre": "attractive", "energy_released_eV": {"HSE06": 1.61, "DD-r²SCAN": 1.77, "HISS": 1.99, "r²SCAN": 1.31}, "barrier_on_the_curves_eV": {"HSE06": "not found, as the level stops moving", "DD-r²SCAN": "not found, as the level stops moving", "HISS": "not found, as the level stops moving", "r²SCAN": "not found, as the level stops moving"}, "Marcus's_barrier_eV": {"HSE06": 0.22, "DD-r²SCAN": 0.28}, "emitted_light_eV": {"HSE06": 1.06, "DD-r²SCAN": 1.19, "HISS": 1.08, "r²SCAN": 0.92}, "its_width_at_0_K_eV": {"HSE06": 0.31, "DD-r²SCAN": 0.3, "r²SCAN": 0.28}, "absorbed_light_that_frees_the_carrier_eV": {"HSE06": 2.62, "DD-r²SCAN": 2.81, "r²SCAN": 2.16}, "no_cross_section": "The curves give none."}, "agreement_between_methods": {"the_level_lies": {"in the gap's upper half": "HSE06, DD-r²SCAN, HISS and r²SCAN"}, "the_electron's_capture_is": {"inverted": "HSE06, DD-r²SCAN and r²SCAN", "not inverted": "HISS"}, "the_hole's_capture_is": {"inverted": "HSE06, DD-r²SCAN, HISS and r²SCAN"}, "range_of_λ_among_the_hybrids_as_percent_of_its_mean": 64}, "atoms_in_HSE06": {"orbital_that_takes_the_carrier": "By Löwdin's projections at x = 0.5 and one k-point, which can make like atoms differ, it has 32% on C5 (mostly p), 28% on O1 (mostly p) and 5% on C8 (mostly p), and 6% on the half of the atoms that is furthest from the defect.", "bonds_and_near_distances_that_change_most_Å_from_-2_to_-3": ["O1–C5 2.06 → 2.28", "Si3–O1 1.863 → 1.714", "Si1–C5 2.054 → 1.967", "Si2–C5 2.048 → 1.967", "Si1–C9 1.926 → 1.996", "Si2–C10 1.927 → 1.997", "Si4–C8 1.868 → 1.827"], "columns": "atom | place at x = 0, in Å from the defect's middle | move to x = 1, in Å | moments at x = 0 and 1, in μB | Bader charges likewise", "nearest_atoms": ["Ga1 | 0.68 0.39 1.06 | 0.01 0.00 0.00 | 0.00 0.00 | 1.35 1.34", "O1 | -0.68 -0.39 -1.06 | -0.15 -0.09 0.10 | 0.28 0.00 | -1.55 -1.76", "Si1 | -0.91 1.27 -1.41 | 0.06 -0.10 -0.01 | 0.04 0.00 | 2.90 2.90", "Si2 | 0.65 -1.42 -1.42 | -0.06 0.10 -0.01 | 0.04 0.00 | 2.90 2.90", "Si3 | -2.25 -1.30 -1.47 | -0.01 -0.01 0.04 | 0.01 0.00 | 2.88 2.90", "C1 | 0.70 0.40 3.08 | 0.00 0.00 0.00 | 0.00 0.00 | -2.67 -2.68", "C2 | 2.33 1.34 0.41 | 0.01 0.00 -0.02 | 0.00 0.00 | -2.67 -2.67", "C3 | 0.77 -1.53 0.46 | -0.01 0.01 0.00 | 0.00 0.00 | -2.62 -2.60", "C4 | -0.94 1.43 0.46 | 0.01 -0.01 0.00 | 0.00 0.00 | -2.62 -2.60", "C5 | 0.82 0.47 -2.18 | 0.02 0.01 0.01 | 0.33 0.00 | -2.37 -2.82", "C6 | -2.51 0.48 -2.17 | 0.00 -0.01 -0.02 | 0.00 0.00 | -2.84 -2.83", "C7 | -0.84 -2.41 -2.17 | -0.01 0.00 -0.02 | 0.00 0.00 | -2.84 -2.83", "C8 | -2.37 -1.37 0.45 | -0.06 -0.04 0.05 | 0.03 0.00 | -2.79 -2.81", "C9 | -0.84 3.08 -2.09 | 0.01 -0.02 0.01 | 0.01 0.00 | -2.85 -2.84", "C10 | 2.24 -2.27 -2.09 | -0.01 0.02 0.01 | 0.01 0.00 | -2.85 -2.84", "Si4 | -3.90 -2.25 1.06 | -0.03 -0.02 0.03 | 0.01 0.00 | 2.86 2.87"]}, "curves_in_HSE06": {"columns": "x | Q in u½Å | the cell's energy in eV above its own minimum, of Ga_Si–O_i(-2) | of Ga_Si–O_i(-3). Brackets mark a point that the curve leaves out, as one charge's electrons are changing their state there or before it, and a dash one that wasn't obtained.", "points": ["-2.10 | -3.01 | 1.995 | –", "-1.41 | -2.01 | 1.340 | (4.043)", "-0.92 | -1.31 | 0.600 | (3.038)", "-0.47 | -0.68 | 0.157 | 1.912", "0.00 | 0.00 | 0.000 | 0.916", "0.25 | 0.36 | 0.040 | 0.523", "0.50 | 0.72 | 0.152 | 0.235", "0.75 | 1.07 | 0.307 | 0.060", "1.00 | 1.43 | 0.465 | 0.000", "1.38 | 1.98 | 0.765 | 0.145", "1.78 | 2.54 | (1.297) | 0.608", "2.17 | 3.10 | – | 1.411", "2.57 | 3.68 | – | 2.614"]}, "host_crystal": {"primitive_cell_Å": ["3.0779 0.0000 0.0000", "-1.5390 2.6655 0.0000", "0.0000 0.0000 10.0772"], "supercell_matrix": [[0, 4, 0], [2, -1, -1], [-5, -2, 0]], "nearest_image_Å": 12.3, "means_over_directions_in_r²SCAN": {"optical_permittivity": 6.64, "static_permittivity": 10.0, "mean_longitudinal_optical_phonon_meV": 121}, "masses_of_one_band_and_valley_in_HSE06": {"electron": {"density_of_states": 0.35, "harmonic_mean": 0.34}, "hole": {"density_of_states": 1.6, "harmonic_mean": 0.68}}}, "notes_on_the_results": {"notes_with_values_in_HSE06_unless_they_name_another_method": ["This Ga_Si–O_i(-2) lies 0.35 eV above the lowest that was found at that charge, and so is metastable. The level between the two charges' lowest states is at 1.96 eV from the valence band's edge.", "Ga_Si–O_i(-2) is never the lowest charge (a negative U), by at least 1.02 eV: -1 and -3 are equal at 2.99 eV from the valence band's edge.", "In the search for starts this pair at -2 and -3 lay above its separated parts at every Fermi level, so there it isn't bound, and would last only while they can't move.", "In HSE06, DD-r²SCAN, HISS and r²SCAN the level stops moving along the line before it reaches the valence band. An excited state, which an extended curve may follow, or other motions could still take it there, so this doesn't show that holes are captured slowly.", "In HISS an atom ended over 0.25 Å from its start, so the values are for another structure than HSE06's.", "In HISS the carrier changes its orbital on the defect between the minima. The curves keep to one orbital, so barriers beyond that change are less sure."]}, "run_times": ["HSE06 relaxation and search for lower electronic states in our DFT code, 4 runs (161 atoms): 26 to 43 s each on one H100.", "HSE06 in our DFT code: both charges' relaxations, the points of both curves, and the searches for lower electronic states (161 atoms): 261 s on one H100.", "HSE06 relaxation of the perfect supercell, and band edges in the primitive cell, in our DFT code (160 atoms): 17 s on one H200.", "HSE06 electron–phonon couplings with the band edges in our DFT code (161 atoms): 141 s on one H100.", "DD-r²SCAN in our DFT code: both charges' relaxations, the points of both curves, and the searches for lower electronic states (161 atoms): 287 s on one H100.", "DD-r²SCAN relaxation of the perfect supercell, and band edges in the primitive cell, in our DFT code (160 atoms): 22 s on one H200.", "HISS in our DFT code: both charges' relaxations, the points of both curves, and the searches for lower electronic states (161 atoms): 308 s on one H100.", "HISS relaxation of the perfect supercell, and band edges in the primitive cell, in our DFT code (160 atoms): 24 s on one H200.", "r²SCAN in our DFT code: both charges' relaxations, the points of both curves, and the searches for lower electronic states (161 atoms): 1,871 s on 32 vCPUs (Intel Xeon Platinum 8488C).", "r²SCAN relaxation of the perfect supercell, and band edges in the primitive cell, in our DFT code (160 atoms): 27 s on 32 vCPUs (AMD EPYC)."]}